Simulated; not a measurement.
{"formula": "Rb2KIrF6", "space_group": "C2/m", "property": "band gap", "method": {"name": "HSE06, without phonons or spin–orbit coupling, but for the values that name the coupling", "program": "dft", "known_error": "We have no test on such crystals, and in our tests on nine compounds of Pd, Pt or Ir without moments, none an oxide, fluoride or chloride, HSE06 missed the measured gap by 0.3 eV on average, either way."}, "notes": ["If this gap lies between the filled and the empty d levels of Ir, excitations within that shell can absorb light far below it.", "The change that spin–orbit coupling makes to the gap is from HSE06 made self-consistent with it.", "Coordinates of k are in the reciprocal axes of the conventional cell."], "structure": {"cell": {"a": 10.83, "b": 6.196, "c": 6.465, "beta": 124.76}, "sites": [["Rb", "4i", 0.2436, 0, 0.7399], ["K", "2a", 0, 0, 0], ["Ir", "2d", 0, 0.5, 0.5], ["F", "4i", 0.2801, 0, 0.2148], ["F", "8j", 0.0357, 0.2729, 0.3165]], "relaxed_in": "r²SCAN", "starting_structure": "a calculated one from the Open Quantum Materials Database"}, "values": {"band_gap_eV": 4.78, "gap_type": "direct", "valence_top_at": "zone-boundary point k = (0.5, 0.5, −0.5)", "conduction_bottom_at": "zone-boundary point k = (0.5, 0.5, −0.5)", "least_direct_gap_eV": 4.78, "band_gap_with_spin_orbit_eV": 4.41, "gap_type_with_spin_orbit": "indirect", "least_direct_gap_with_spin_orbit_eV": 4.46}, "ground_state": {"method": "r²SCAN", "program": "dft", "energy_above_hull_meV_per_atom": 0, "band_gap_eV": 3.13, "band_gap_with_spin_orbit_eV": 2.81, "magnetic_order": "none"}, "notes_on_the_results": {"notes": ["The remaining notes are on the crystal's structure and ground state.", "The crystal's relaxation began in space group P-1 with 10 atoms in the primitive cell, and ended within 0.03 Å of the higher symmetry of space group C2/m."]}, "run_times": {"this_property": ["HSE06 single point with band energies, 2 runs (10 atoms, 3×3×3 k-mesh): 7 s (bands at 3 k-points) and 11 s (bands at 9 k-points) on 16 vCPUs.", "HSE06+SOC single point with band energies (10 atoms, 3×3×3 k-mesh, bands at 3 k-points): 56 s on 16 vCPUs (AMD EPYC).", "Together these used 20 vCPU-minutes."]}}